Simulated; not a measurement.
{"formula": "CeTa4O12", "space_group": "I4/mmm", "property": "band gap", "method": {"name": "HSE06, without phonons or spin–orbit coupling, but for the values that name the coupling", "program": "dft", "known_error": "In our three tests on gaps that end in an empty f level, HSE06 without spin–orbit coupling lay 0 to 1.1 eV above the measured optical gap."}, "notes": ["HSE06's band edges were sought on its k-mesh, at points where the ground state's bands lie at or near their edges, and where its own levels pointed to a narrower gap. So a place that symmetry doesn't fix is usually taken from those bands, and is only rough.", "The change that spin–orbit coupling makes to the gap is from HSE06 made self-consistent with it.", "Coordinates of k are in the reciprocal axes of the conventional cell."], "values": {"band_gap_eV": 2.65, "gap_type": "indirect", "valence_top_at": "Γ", "conduction_bottom_at": "zone-boundary point k = (1, 0, 0)", "least_direct_gap_eV": 2.86, "least_direct_gap_at": "near k = (0.06, 0.06, 0.22)", "band_gap_with_spin_orbit_eV": 2.56, "least_direct_gap_with_spin_orbit_eV": 2.71}, "structure": {"cell": {"a": 7.815, "c": 7.625}, "sites": [["Ce", "2a", 0, 0, 0], ["Ta", "8f", 0.25, 0.25, 0.25], ["O", "8h", 0.2839, 0.2839, 0], ["O", "16n", 0, 0.2399, 0.1975]], "relaxed_in": "r²SCAN", "starting_structure": "a calculated one from the Alexandria database"}, "ground_state": {"method": "r²SCAN", "program": "dft", "energy_above_hull_meV_per_atom": 49, "band_gap_eV": 1.41, "band_gap_with_spin_orbit_eV": 1.31, "magnetic_order": "none"}, "run_times": {"this_property": ["HSE06 single point with band energies, 2 runs (17 atoms): 37 s (3×3×3 k-mesh, bands at 2 k-points) and 39 s (4×4×4 k-mesh, bands at 1 k-point) on 16 vCPUs.", "HSE06+SOC single point with band energies (17 atoms, 3×3×3 k-mesh, bands at 2 k-points): 3.3 min on 16 vCPUs (Intel Xeon).", "Together these used 73 vCPU-minutes."]}}